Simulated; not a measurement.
{"formula": "TiPd3Cu", "space_group": "Cmcm", "property": "plasma frequency and Fermi velocity", "method": {"name": "r²SCAN", "program": "The DFT code and BoltzTraP2 26.3.1", "known_error": "In our tests on 28 metals, its plasma frequencies missed the measured ones by 13% in the median and were mostly too high, most of all in the magnets Fe and FeSn, at 1.7 and 2.6 times the measured."}, "notes": ["BoltzTraP2 interpolated the bands from 663 irreducible k-points. The sums over the Fermi surface are at 300 K, without spin–orbit coupling. The plasma frequency is Drude's, unscreened. All electrons are taken to have one mean free path λ, which isn't calculated. Correlations that make electrons heavier are left out."], "structure": {"cell": {"a": 3.95, "b": 18.532, "c": 3.891}, "sites": [["Ti", "4c", 0, 0.1502, 0.25], ["Pd", "4c", 0, 0.5551, 0.25], ["Pd", "4c", 0, 0.7499, 0.25], ["Pd", "4c", 0, 0.9424, 0.25], ["Cu", "4c", 0, 0.3497, 0.25]], "relaxed_in": "r²SCAN", "starting_structure": "a calculated one from the Alexandria database"}, "values": {"plasma_frequency_eV": 3.77, "rms_fermi_velocity_1e5_m_per_s": 4.37, "resistivity_times_mean_free_path_1e-16_ohm_m2": 16.0, "lowest_plasma_frequency_eV": 2.92, "highest_plasma_frequency_eV": 4.2, "resistivity_times_mean_free_path_along_best_axis_1e-16_ohm_m2": 13.5, "resistivity_times_mean_free_path_along_worst_axis_1e-16_ohm_m2": 24.6}, "ground_state": {"method": "r²SCAN", "program": "dft", "energy_above_hull_meV_per_atom": 31, "magnetic_order": "none"}, "notes_on_the_results": {"notes": ["The plasma frequency is 4.20 eV along c, 4.07 along a and 2.92 along b, with a root mean square of 3.77. On their own k-mesh, these sums have 0.41 states per eV and atom at the Fermi level.", "The resistivity times λ is 13.5 × 10⁻¹⁶ Ω m² along a, 13.8 along c and 24.6 along b, with a harmonic mean of 16.0."]}, "run_times": {"this_property": ["r²SCAN single point with band energies, 5 runs (10 atoms, 360 k-points): from 9 s (bands at 108 k-points) to 17 s (bands at 320 k-points) on 16 vCPUs (AMD EPYC), summing to 62 s.", "BoltzTraP2, band interpolation and Boltzmann transport, 3 runs (10 atoms, 6 bands): from 4 s (108 irreducible k-points) to 6 s (663 irreducible k-points) on 4 vCPUs (AMD EPYC), summing to 14 s.", "Together these used 17 vCPU-minutes."]}}